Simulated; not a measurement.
{"series": "Ions by the loss of NHMe from SiClₙ(NHMe), in the gas", "what_changes": "the number of Cl ligands, n", "about": "These values are gathered from the members' own records, and the series may have further members that aren't given here. A pair of members is compared in the methods that have both. The methods disagree on it if two put it in opposite orders, each by more than any stated margin, and it's otherwise too close to tell if one is within that margin. Signs are counted likewise. A percentage is null where the mean size is within the margin. Agreement between methods doesn't show that they're right.", "quantities": [{"quantity": "the threshold at 0 K of dissociative attachment, with the electron on what is lost, in eV", "methods_and_checks": ["A threshold is the least energy that an electron has to bring for the parts at rest, with no barrier or resonance calculated, and a negative one means that the step gives out energy. Single points in PySCF, in a triple-zeta basis with diffuse functions (quadruple zeta for CCSD(T)), on ωB97X-D3(BJ) structures, with a shared spin–orbit shift and, unless the value is vertical, zero-point energy. A member may never have been made. Each ion has the lowest form that any start reached. Other isomers weren't searched for, and may lie lower. Thresholds of attachment aren't checked against measurements."], "members": [{"member": "e⁻ + Si(NHMe) → Si + NHMe⁻", "ωB97M-V": 3.8, "PBE0-D3(BJ)": 3.83, "r²SCAN-D4": 3.79, "B2GP-PLYP-D3(BJ)": 3.79, "CCSD(T)": 3.72}, {"member": "e⁻ + SiCl(NHMe) → SiCl + NHMe⁻", "ωB97M-V": 3.95, "PBE0-D3(BJ)": 3.88, "r²SCAN-D4": 3.82, "B2GP-PLYP-D3(BJ)": 3.91, "CCSD(T)": 3.87}, {"member": "e⁻ + SiCl3(NHMe) → SiCl3 + NHMe⁻", "ωB97M-V": 4.11, "PBE0-D3(BJ)": 3.95, "r²SCAN-D4": 3.83, "B2GP-PLYP-D3(BJ)": 4.05, "CCSD(T)": 4.07}], "agreement": {"margin": 0.05, "all methods": {"on_each_member's_sign": {"agree": 3, "disagree": 0}, "on_each_pair's_order": {"agree": 0, "disagree": 0, "too_close_to_tell": 3}}, "PBE0-D3(BJ) against ωB97M-V": {"on_each_member's_sign": {"agree": 3, "disagree": 0}, "on_each_pair's_order": {"agree": 2, "disagree": 0, "too_close_to_tell": 1}, "mean_difference": -0.0667, "mean_absolute_difference_as_percent_of_the_mean_size": 2.2, "mean_absolute_difference_in_changes_between_members_as_percent_of_their_mean_size": 61.3}, "r²SCAN-D4 against ωB97M-V": {"on_each_member's_sign": {"agree": 3, "disagree": 0}, "on_each_pair's_order": {"agree": 0, "disagree": 0, "too_close_to_tell": 3}, "mean_difference": -0.14, "mean_absolute_difference_as_percent_of_the_mean_size": 3.5, "mean_absolute_difference_in_changes_between_members_as_percent_of_their_mean_size": 87.1}, "B2GP-PLYP-D3(BJ) against ωB97M-V": {"on_each_member's_sign": {"agree": 3, "disagree": 0}, "on_each_pair's_order": {"agree": 3, "disagree": 0}, "mean_difference": -0.0367, "mean_absolute_difference_as_percent_of_the_mean_size": 0.9, "mean_absolute_difference_in_changes_between_members_as_percent_of_their_mean_size": 16.1}, "CCSD(T) against ωB97M-V": {"on_each_member's_sign": {"agree": 3, "disagree": 0}, "on_each_pair's_order": {"agree": 3, "disagree": 0}, "mean_difference": -0.0667, "mean_absolute_difference_as_percent_of_the_mean_size": 1.7, "mean_absolute_difference_in_changes_between_members_as_percent_of_their_mean_size": 12.9}}}, {"quantity": "the threshold at 0 K of dissociative ionisation, in eV", "methods_and_checks": ["A threshold is the least energy that an electron has to bring for the parts at rest, with no barrier or resonance calculated, and a negative one means that the step gives out energy. Single points in PySCF, in a triple-zeta basis with diffuse functions (quadruple zeta for CCSD(T)), on ωB97X-D3(BJ) structures, with a shared spin–orbit shift and, unless the value is vertical, zero-point energy. A member may never have been made. Each ion has the lowest form that any start reached. Other isomers weren't searched for, and may lie lower. The check that follows covers only the members that are marked as within it. On 16 measured thresholds of dissociative ionisation (of halomethanes, three hydrides and three carbonyls), ωB97M-V is off by a mean of 0.25 eV (2.1%), which passes the limit of 3% that was set beforehand, as do its trends."], "members": [{"member": "e⁻ + Si(NHMe) → Si⁺ + NHMe + 2 e⁻", "ωB97M-V": 12.08, "PBE0-D3(BJ)": 12.3, "r²SCAN-D4": 12.34, "B2GP-PLYP-D3(BJ)": 12.15, "CCSD(T)": 12.27}, {"member": "e⁻ + SiCl(NHMe) → SiCl⁺ + NHMe + 2 e⁻", "ωB97M-V": 11.46, "PBE0-D3(BJ)": 11.59, "r²SCAN-D4": 11.55, "B2GP-PLYP-D3(BJ)": 11.55, "CCSD(T)": 11.61}, {"member": "e⁻ + SiCl3(NHMe) → SiCl3⁺ + NHMe + 2 e⁻", "ωB97M-V": 12.25, "PBE0-D3(BJ)": 12.18, "r²SCAN-D4": 12.06, "B2GP-PLYP-D3(BJ)": 12.25, "CCSD(T)": 12.33}], "agreement": {"margin": 0.05, "all methods": {"on_each_member's_sign": {"agree": 3, "disagree": 0}, "on_each_pair's_order": {"agree": 2, "disagree": 1}}, "PBE0-D3(BJ) against ωB97M-V": {"on_each_member's_sign": {"agree": 3, "disagree": 0}, "on_each_pair's_order": {"agree": 2, "disagree": 1}, "mean_difference": 0.0933, "mean_absolute_difference_as_percent_of_the_mean_size": 1.2, "mean_absolute_difference_in_changes_between_members_as_percent_of_their_mean_size": 36.7}, "r²SCAN-D4 against ωB97M-V": {"on_each_member's_sign": {"agree": 3, "disagree": 0}, "on_each_pair's_order": {"agree": 2, "disagree": 1}, "mean_difference": 0.0533, "mean_absolute_difference_as_percent_of_the_mean_size": 1.5, "mean_absolute_difference_in_changes_between_members_as_percent_of_their_mean_size": 57.0}, "B2GP-PLYP-D3(BJ) against ωB97M-V": {"on_each_member's_sign": {"agree": 3, "disagree": 0}, "on_each_pair's_order": {"agree": 3, "disagree": 0}, "mean_difference": 0.0533, "mean_absolute_difference_as_percent_of_the_mean_size": 0.4, "mean_absolute_difference_in_changes_between_members_as_percent_of_their_mean_size": 11.4}, "CCSD(T) against ωB97M-V": {"on_each_member's_sign": {"agree": 3, "disagree": 0}, "on_each_pair's_order": {"agree": 3, "disagree": 0}, "mean_difference": 0.14, "mean_absolute_difference_as_percent_of_the_mean_size": 1.2, "mean_absolute_difference_in_changes_between_members_as_percent_of_their_mean_size": 13.9}}}, {"quantity": "the threshold at 0 K of dissociative attachment, with the electron on what remains, in eV", "methods_and_checks": ["A threshold is the least energy that an electron has to bring for the parts at rest, with no barrier or resonance calculated, and a negative one means that the step gives out energy. Single points in PySCF, in a triple-zeta basis with diffuse functions (quadruple zeta for CCSD(T)), on ωB97X-D3(BJ) structures, with a shared spin–orbit shift and, unless the value is vertical, zero-point energy. A member may never have been made. Each ion has the lowest form that any start reached. Other isomers weren't searched for, and may lie lower. Thresholds of attachment aren't checked against measurements."], "members": [{"member": "e⁻ + Si(NHMe) → Si⁻ + NHMe", "ωB97M-V": 2.91, "PBE0-D3(BJ)": 2.66, "r²SCAN-D4": 2.52, "B2GP-PLYP-D3(BJ)": 2.9, "CCSD(T)": 2.75}, {"member": "e⁻ + SiCl(NHMe) → SiCl⁻ + NHMe", "ωB97M-V": 3.23, "PBE0-D3(BJ)": 2.84, "r²SCAN-D4": 2.7, "B2GP-PLYP-D3(BJ)": 3.11, "CCSD(T)": 3.08}, {"member": "e⁻ + SiCl3(NHMe) → SiCl3⁻ + NHMe", "ωB97M-V": 1.47, "PBE0-D3(BJ)": 1.43, "r²SCAN-D4": 1.39, "B2GP-PLYP-D3(BJ)": 1.57, "CCSD(T)": 1.59}], "agreement": {"margin": 0.05, "all methods": {"on_each_member's_sign": {"agree": 3, "disagree": 0}, "on_each_pair's_order": {"agree": 3, "disagree": 0}}, "PBE0-D3(BJ) against ωB97M-V": {"on_each_member's_sign": {"agree": 3, "disagree": 0}, "on_each_pair's_order": {"agree": 3, "disagree": 0}, "mean_difference": -0.227, "mean_absolute_difference_as_percent_of_the_mean_size": 8.9, "mean_absolute_difference_in_changes_between_members_as_percent_of_their_mean_size": 19.9}, "r²SCAN-D4 against ωB97M-V": {"on_each_member's_sign": {"agree": 3, "disagree": 0}, "on_each_pair's_order": {"agree": 3, "disagree": 0}, "mean_difference": -0.333, "mean_absolute_difference_as_percent_of_the_mean_size": 13.1, "mean_absolute_difference_in_changes_between_members_as_percent_of_their_mean_size": 25.6}, "B2GP-PLYP-D3(BJ) against ωB97M-V": {"on_each_member's_sign": {"agree": 3, "disagree": 0}, "on_each_pair's_order": {"agree": 3, "disagree": 0}, "mean_difference": -0.01, "mean_absolute_difference_as_percent_of_the_mean_size": 3.0, "mean_absolute_difference_in_changes_between_members_as_percent_of_their_mean_size": 12.5}, "CCSD(T) against ωB97M-V": {"on_each_member's_sign": {"agree": 3, "disagree": 0}, "on_each_pair's_order": {"agree": 3, "disagree": 0}, "mean_difference": -0.0633, "mean_absolute_difference_as_percent_of_the_mean_size": 5.7, "mean_absolute_difference_in_changes_between_members_as_percent_of_their_mean_size": 15.9}}}]}